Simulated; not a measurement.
{"formula": "Hf2AgZn6", "space_group": "P6/mmm", "property": "plasma frequency and Fermi velocity", "method": {"name": "r²SCAN", "program": "The DFT code and BoltzTraP2 26.3.1", "known_error": "In our tests on 28 metals, its plasma frequencies missed the measured ones by 13% in the median and were mostly too high, most of all in the magnets Fe and FeSn, at 1.7 and 2.6 times the measured."}, "notes": ["BoltzTraP2 interpolated the bands from 320 irreducible k-points. The sums over the Fermi surface are at 300 K, without spin–orbit coupling. The plasma frequency is Drude's, unscreened. All electrons are taken to have one mean free path λ, which isn't calculated. Correlations that make electrons heavier are left out."], "values": {"plasma_frequency_eV": 4.31, "rms_fermi_velocity_1e5_m_per_s": 5.01, "resistivity_times_mean_free_path_1e-16_ohm_m2": 14.1, "lowest_plasma_frequency_eV": 3.45, "highest_plasma_frequency_eV": 5.65, "resistivity_times_mean_free_path_along_best_axis_1e-16_ohm_m2": 8.01, "resistivity_times_mean_free_path_along_worst_axis_1e-16_ohm_m2": 22.9}, "structure": {"cell": {"a": 7.499, "c": 2.991}, "sites": [["Hf", "2c", "1/3", "2/3", 0], ["Ag", "1a", 0, 0, 0], ["Zn", "6k", 0.3314, 0, 0.5]], "relaxed_in": "r²SCAN", "starting_structure": "a calculated one from the Alexandria database"}, "ground_state": {"method": "r²SCAN", "program": "dft", "energy_above_hull_meV_per_atom": 43, "magnetic_order": "none"}, "notes_on_the_results": {"notes": ["The plasma frequency is 3.45 eV in the ab plane and 5.65 along c, with a root mean square of 4.31. On their own k-mesh, these sums have 0.46 states per eV and atom at the Fermi level.", "The resistivity times λ is 22.9 × 10⁻¹⁶ Ω m² in the ab plane and 8.01 along c, with a harmonic mean of 14.1."]}, "run_times": {"this_property": ["r²SCAN single point with band energies, 2 runs (9 atoms, 351 k-points): 13 s (bands at 72 k-points) and 20 s (bands at 144 k-points) on 4 vCPUs (AMD EPYC).", "r²SCAN single point with band energies, 3 runs (9 atoms, 351 k-points, bands at 320 k-points): 13 to 17 s each on 16 vCPUs (AMD EPYC), summing to 46 s.", "BoltzTraP2, band interpolation and Boltzmann transport, 3 runs (9 atoms, 6 bands): from 5 s (72 irreducible k-points) to 6 s (320 irreducible k-points) on 4 vCPUs (AMD EPYC), summing to 16 s.", "Together these used 16 vCPU-minutes."]}}